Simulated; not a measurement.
{"title": "Selective deposition: HfCl₄ [hafnium tetrachloride] on a layer of the inhibitor Hacac [acetylacetone (enol)] on a disordered RuO₂ layer on Ru(0001), with 3.8 OH per nm² (a model of ruthenium's native oxide)", "layer": {"each_molecule_binds_by": "Hacac + OH* → C₅H₇O₂* + H₂O", "molecules_in_the_full_cell": 4, "molecules_per_nm2": 2.5, "note": "The layer is taken as given here, whether or not it would form and last at a process's temperature."}, "notation": "A star marks what is bound to the surface, and an inhibitor's group is written as its formula in square brackets.", "series": [{"series": "Selective deposition: HfCl₄ [hafnium tetrachloride] on a layer of Hacac [acetylacetone (enol)] on each surface", "what_changes": "the surface"}, {"series": "Selective deposition: each precursor on a layer of Hacac [acetylacetone (enol)] on a disordered RuO₂ layer on Ru(0001), with 3.8 OH per nm² (a model of ruthenium's native oxide)", "what_changes": "the precursor"}, {"series": "Selective deposition: HfCl₄ [hafnium tetrachloride] on a layer of each inhibitor on a disordered RuO₂ layer on Ru(0001), with 3.8 OH per nm² (a model of ruthenium's native oxide)", "what_changes": "the inhibitor"}], "method": {"slab": "The slab has 3 atomic layers of the metal, of which the lowest is held at the bulk's places, under 16 formula units of RuO₂ that a learned potential cooled from 1400 K. r²SCAN+rVV10 chose the places of three split water molecules, and then relaxed shaken forms and the potential's annealed ones, until 60 further shakes gained under 0.02 eV. Learned potentials proposed the layer's packing. For this record DFT relaxed all but the 25 held atoms of the slab's 180 (Ru₉₁C₂₀H₃₀O₃₉), in a periodic cell of 13.49 by 13.49 Å at 120° (1.57 nm²) that is 27.5 Å high. Those atoms and that height are the full layer's.", "dft": "Plane-wave PAW DFT, with a cutoff of 540 eV (around which the plane waves fade out), the single k-point (0.25, 0.25), Gaussian smearing of 0.2 eV and a dipole correction. Each gas is one molecule in a box, at the same cutoff. Structures were converged on r²SCAN+rVV10's own forces, to 0.05 eV/Å, or at worst 0.1, unless a doubt says otherwise, by our optimiser, in which a learned potential only chooses the next point. Each energy is then a single point with a search for lower electronic states, magnetic ones included. The values in optB88-vdW and rev-vdW-DF2 are such single points on r²SCAN+rVV10's structures, and not those methods' own minima or saddles.", "search": "The structures were proposed by the potential PET-MAD (PET-MAD-S 1.6, learned from r²SCAN without spin), with D3(BJ) added. For binding, the whole precursor was dropped on the layer from up to 30 starts, and the lowest were briefly annealed with the layer. A reaction's own start counts as bound too, unless the potential's way in to it has a hump that would hinder it. A lower start behind such a hump is noted, or listed as a reaction if it binds by over 1.8 eV. Each search's energies count from the lowest, in DFT, of a few forms of the layer alone, among them any lower one that it had itself made. These reactions were searched, unless a note says otherwise: the sort that is fastest on the clean face and up to two others, at the roomiest places that the layer leaves, and the likeliest of a few sorts of attack on the inhibitor. For each, the precursor was lowered into the layer from up to 30 starts, held with its bonds half made, and annealed. The lowest structures were climbed to saddles, or scanned along those bonds. Where the top was low, the precursor was also drawn back out by stages, to look for a higher point on its way in. DFT then converged the best path's top and its products, but didn't follow the path between them. A saddle has a negative curvature in DFT along the reacting bonds, and may have soft unstable motions besides. Where none was reached, the top is a structure that springs held, without the springs' energy, which can lie above or below the true saddle. Where the way in has a top too, the values are for the one whose free energy at 500 K is estimated to be higher, and each rate takes whichever is higher by its own method and temperature. A second learned potential also annealed some of the best structures, and its structure is used where DFT found that clearly lower. A lower pose or path, or another reaction altogether, may exist.", "warnings": "The optimiser's points go through the program's interface for dynamics, which can warn of a trajectory's energy whenever the search jumps to an unrelated structure. A real change of electronic state at a given structure shows against its single point, and is then listed as a doubt.", "states": "All of these are r²SCAN+rVV10's, unless a key names another method. An atom's number is its place in the cell, and a bonded neighbour is any atom within about 1.3 times the sum of the covalent radii, which at a saddle can be a mere contact. Energies count from the surface before the step, with any arriving gas far away. Atoms' moments are Hirshfeld's. The dipole is the whole cell's, and is positive where its positive end is on top. The room above a site is the mean distance to the inhibitors' nearest heavy atom from points 1.5, 3 and 4.5 Å above it, each counted up to 6 Å. Positions are those of the precursor and the atoms that hold it, with the vacuum along +z.", "rates": "Rates are by transition-state theory, from each named method's energies on r²SCAN+rVV10's structures, with a value for each temperature. The spread is the range of the methods' logarithms. rev-vdW-DF2 and optB88-vdW are close kin, so their agreement shows little. Gases are ideal, with their translation, rigid rotation, symmetry number and spin. Vibrations from the clean face are r²SCAN+rVV10's harmonic ones for the same sort of state without the inhibitor, so they leave out any entropy that crowding takes. Estimated vibrations come from a rule of ours, which turns a gas's rigid motions into soft vibrations and is fitted to calculated ones, so their prefactors are only typical ones. On 919 calculated states, most of them outside that fit, it misses the free energy's thermal part by 12% on average (about 13-fold in a rate at 280 °C), and by far more with bulky ligands, so it's shifted to match a like calculated state where there is one. Every site is taken to cover 0.2 nm², to match the calculated one, to ignore its neighbours and to trap each molecule that strikes it while it's empty. Desorption follows from that by detailed balance. “At once” marks a constant over kT/h, about 10¹³ s⁻¹, where this theory fails and no spread is given. A reaction's rate is how fast an unreacted site is converted for good, if that were its only reaction. A product can fall back until its by-product leaves, or until a further step uses it up, which is assumed to take a second. Only the time that a site spends unreacted is counted, so a rate can exceed that step's. The rate includes the wait for a molecule, so it can't exceed the collisions, and methods that all reach that limit may still differ on the barrier. Tunnelling, other conformers and a weakly bound molecule's free gliding are left out, so the spread isn't the whole error. These are single steps on an ideal face, and not rates of growth."}, "known_errors": ["This method's transition states missed our check against measurements: r²SCAN+rVV10 put 18 of 19, mostly of small molecules on silicon and metals, lower against the gas than experiments do, and was off by 0.38 eV on average (76% of their mean size, or 3.7 decades in a rate at 250 °C), and rev-vdW-DF2 by 0.30 eV (59%). A second check judged r²SCAN+rVV10's mean errors by pass marks that we fixed beforehand. Its measurements are mostly of small molecules, and its desorptions mostly of weakly bound ones, near 200 K. The 55 free-energy barriers to desorption from metals were 22% off, mostly too high, which passes, but is no better than guessing one value for all (rev-vdW-DF2 was 30% off, mostly too low, and misses). Without Au and Ag r²SCAN+rVV10's error is 32%, which would miss. The 31 on bare oxides and graphite were 18% off, which passes (rev-vdW-DF2 was 29% off, and misses). The 20 prefactors of desorption were 1.5 decades off, mostly too high, which only just passes, but is no better than guessing one value for all. The 16 free-energy barriers to a first reaction on metals were 26% off, mostly too low, which misses (rev-vdW-DF2 was 26% off, mostly too low, and misses). The 14 free-energy barriers to a layer's decomposition on metals were 51% off, mostly too high, which misses, and is no better than guessing one value for all (rev-vdW-DF2 was 50% off, and misses). The worst was four times too high, in a perfect layer that left its fragments no free site, and 3 more layers gave no value. The 10 chances that a precursor reacts at a collision were 4.2 decades off, too high in 8, which misses, and is no better than guessing one value for all (rev-vdW-DF2 was 4.0 decades off, too high in 8, and misses). About half of those references are our estimates from the dose that saturates a face, whereas the calculation is for its best site. The 12 chances that H₂ or CH₄ reacts at a collision with a metal were 1.6 decades off, too high in 12, which passes (rev-vdW-DF2 was 1.0 decades off, too high in 10, and passes). The 43 full layers' densities were 27% off, which misses. On metals the outcome was right for 42 of 43 molecules that react on heating, and 18 of 27 that leave whole, which misses. Another 5 of its slowest cases hadn't ended. No rate was checked for a precursor of Mo, Ru or Hf, on a native oxide, or for any precursor on a layer.", "The layer is one packing in a small periodic cell, on an ideal slab, and a missing molecule repeats in every cell. A real layer has a range of gaps, and boundaries and dirt, and can spread aside to make room. A co-reactant can also change it, as by hydrolysing a silane's remaining ligands. So these numbers don't say whether a real film grows. No barrier in a layer has been checked against a measurement.", "Forty cases on layers were searched again, from another seed and with twice the effort. In r²SCAN+rVV10, 76 bound states moved by 0.06 eV on average (5% of the binding), and three were lower by 0.2 to 0.9 eV. 126 reactions' tops moved by 0.15 eV (13% of their mean distance from the gas's level): 12 were lower by 0.2 to 1.3 eV, and 14 higher by 0.2 to 1.0. So the fastest rate at 250 °C moved over a hundredfold on 17 of 75 faces. Both searches share their potentials and their rules for sites, and can miss the same path.", "Outside the rates, energies are electronic ones, extrapolated to no smearing, with no zero-point, thermal or entropy terms and no spin–orbit coupling. They hold for this slab and coverage, and the slab's size wasn't varied for this case.", "These are calculated steps on ideal slabs, and no forecast of whether or where a film grows, even where the methods agree. A rule that we built on such steps called 22 of 50 published cases of selective deposition rightly (44%), where always saying “no selectivity” gets 25."], "on_the_full_layer": {"the_layer_alone": {"room_above_the_roomiest_site_Å": 3.9, "moments_muB": {"cell": -2.28}, "work_function_eV": 3.94, "cell's_moment_by_method_muB": {"r²SCAN+rVV10": 2.3, "rev-vdW-DF2": 0.0, "optB88-vdW": 0.0}, "dipole_e_Å": 1.15}, "binding": {"value": {"quantity": "adsorption energy of the whole precursor, which is negative where it binds", "eV": {"r²SCAN+rVV10": -1.91, "optB88-vdW": -1.75, "rev-vdW-DF2": -1.44}, "agreement": "The slab's 3 methods with dispersion agree on the sign, and span 0.47 eV, or 25% of r²SCAN+rVV10's value."}, "held_by": "bonding of its Hf to the face's O, bonding of its Cl to the face's Ru and hydrogen bonding of its Cl to the face's H", "shortest_distances_Å": {"its Cl to the face's Ru": 2.4, "its Hf to the face's O": 2.11}, "height_of_its_Hf_above_the_undisturbed_layer's_highest_heavy_atom_Å": -2.9, "bader_charge_of_the_bound_molecule_e": 0.09, "notes": ["In optB88-vdW the atoms' moments differ much from r²SCAN+rVV10's in the bound precursor and the layer alone.", "In rev-vdW-DF2 the atoms' moments differ much from r²SCAN+rVV10's in the bound precursor and the layer alone."]}, "reactions": [{"sort": "scission of its Hf–Cl bond", "equation": "HfCl₄ → HfCl₃* + Cl*", "outcome": "DFT converged a saddle, which in the learned potential leads from the whole precursor to the products. On the way in between the inhibitors, the potential found no hump that lay above both its own top of the reaction and a level 1.1 eV under the gas.", "values": [{"quantity": "energy of the saddle, from the layer and the gas apart", "eV": {"r²SCAN+rVV10": -1.0, "optB88-vdW": -0.8, "rev-vdW-DF2": -0.44}, "agreement": "The slab's 3 methods with dispersion agree on the sign, and span 0.56 eV, or 56% of r²SCAN+rVV10's value."}, {"quantity": "barrier, from the bound precursor to the saddle", "eV": {"r²SCAN+rVV10": 0.91, "optB88-vdW": 0.96, "rev-vdW-DF2": 1.0}, "agreement": "The slab's 3 methods with dispersion span 0.09 eV, or 10% of r²SCAN+rVV10's value."}, {"quantity": "reaction energy with all the products on the surface, from the layer and the gas apart", "eV": {"r²SCAN+rVV10": -1.77, "optB88-vdW": -1.65, "rev-vdW-DF2": -1.25}, "agreement": "The slab's 3 methods with dispersion agree on the sign, and span 0.52 eV, or 29% of r²SCAN+rVV10's value."}], "notes": ["In optB88-vdW the atoms' moments differ much from r²SCAN+rVV10's in the reaction's top, the products on the surface and the layer alone.", "In rev-vdW-DF2 the atoms' moments differ much from r²SCAN+rVV10's in the reaction's top, the products on the surface and the layer alone."], "states": [{"state": "the reaction's top", "energy_eV": -1.0, "lengths_Å": {"Hf181–Cl184": 3.36, "Hf181–O100": 2.1, "Cl184–Ru81": 2.39}, "height_of_its_Hf_above_the_undisturbed_layer's_highest_heavy_atom_Å": -2.6, "bonded_neighbours_Å": {"Ru81": "O121 1.92, O92 2.02, O91 2.04, O98 2.16, Cl184 2.39, Ru60 2.83", "O100": "Hf181 2.10, Ru96 2.12, Ru76 2.13, Ru105 2.16", "Hf181": "O145 2.05, O100 2.10, Cl183 2.38, Cl185 2.38, Cl182 2.45", "Cl184": "Ru81 2.39"}, "bader_charges_e": {"Ru81": 1.31, "O100": -1.12, "Hf181": 2.57, "Cl184": -0.49}, "moments_muB": {"cell": -3.47, "Ru81": -0.48, "O100": -0.01, "Hf181": 0.0, "Cl184": -0.02}, "work_function_eV": 4.32, "dipole_e_Å": 0.82}, {"state": "the products on the surface", "energy_eV": -1.77, "lengths_Å": {"Hf181–Cl184": 4.98, "Hf181–O100": 2.0, "Cl184–Ru81": 2.31}, "height_of_its_Hf_above_the_undisturbed_layer's_highest_heavy_atom_Å": -2.6, "other_changes_among_the_surface's_own_bonds": "O107–Ru120 formed, and Ru90–O116 parted", "bonded_neighbours_Å": {"Ru81": "O121 1.87, O92 2.04, O91 2.04, O98 2.15, Cl184 2.31, Ru60 2.77", "O100": "Hf181 2.00, Ru105 2.12, Ru96 2.13, Ru76 2.18", "Hf181": "O100 2.00, O145 2.08, Cl185 2.36, Cl183 2.40, Cl182 2.45", "Cl184": "Ru81 2.31"}, "bader_charges_e": {"Ru81": 1.38, "O100": -1.14, "Hf181": 2.54, "Cl184": -0.45}, "moments_muB": {"cell": -2.21, "Ru81": 0.58, "O100": -0.01, "Hf181": 0.0, "Cl184": 0.02}, "work_function_eV": 4.08, "dipole_e_Å": 1.03}]}, {"sort": "exchange of its Cl with the face's O–H", "equation": "O–H* + HfCl₄ → O–HfCl₃* + HCl"}, {"sort": "an attack at the O that anchors the inhibitor, with a ligand going to the face's Ru", "equation": "[C₅H₇O₂]* + HfCl₄ → Cl* + [C₅H₇O₂]HfCl₃*", "outcome": "Its products didn't keep their bonds as DFT relaxed them."}], "rates": {"celsius": [150, 250, 350], "gas_pressure_Pa": 10, "log10_collisions_with_a_site_per_second": [4.2, 4.1, 4.1], "the_whole_molecule": {"vibrations": "estimated", "entropy_of_adsorption_J_per_mol_K_at_250_C_and_1_bar": -207, "desorption": {"log10_prefactor_per_second_at_250_C": 18.7, "arrhenius_activation_energy_eV_at_250_C": {"r²SCAN+rVV10": 1.83, "rev-vdW-DF2": 1.35, "optB88-vdW": 1.66}, "log10_rate_constant_per_second": {"r²SCAN+rVV10": [-3.0, 1.1, 3.9], "rev-vdW-DF2": [2.6, 5.7, 7.8], "optB88-vdW": [-1.1, 2.7, 5.3], "spread": [5.6, 4.6, 3.9]}}, "log10_share_of_sites_taken_if_it_did_not_react": {"r²SCAN+rVV10": [0.0, 0.0, -0.2], "rev-vdW-DF2": [0.0, -1.6, -3.7], "optB88-vdW": [0.0, 0.0, -1.2], "spread": [0.0, 1.6, 3.5]}}, "reactions": [{"equation": "HfCl₄ → HfCl₃* + Cl*", "note": "By r²SCAN+rVV10 at 150 °C its product mostly falls back, so its rate rests on the assumed further step, and would be higher if that is quicker.", "vibrations": "from the clean face and estimated", "over_its_transition_state_from_the_bound_molecule": {"log10_prefactor_per_second_at_250_C": 13.1, "log10_rate_constant_per_second": {"r²SCAN+rVV10": [1.7, 3.9, 5.4], "rev-vdW-DF2": [0.7, 3.1, 4.7], "optB88-vdW": [1.2, 3.5, 5.0], "spread": [1.0, 0.8, 0.7]}}, "log10_rate_per_site_per_second_if_it_were_the_only_reaction": {"r²SCAN+rVV10": [-1.8, -1.4, -1.4], "rev-vdW-DF2": [-2.2, -3.4, -5.2], "optB88-vdW": [-1.2, -1.0, -2.0], "spread": [1.0, 2.4, 3.8]}}, {"equation": "O–H* + HfCl₄ → O–HfCl₃* + HCl"}]}}, "on_the_layer_with_one_molecule_missing": {"the_layer_alone": {"room_above_the_roomiest_site_Å": 5.2, "moments_muB": {"cell": -3.24}, "work_function_eV": 3.88, "cell's_moment_by_method_muB": {"r²SCAN+rVV10": 3.2, "rev-vdW-DF2": 0.2, "optB88-vdW": 0.4}, "dipole_e_Å": 1.21}, "binding": {"value": {"quantity": "adsorption energy of the whole precursor, which is negative where it binds", "eV": {"r²SCAN+rVV10": -2.19, "optB88-vdW": -1.95, "rev-vdW-DF2": -1.67}, "agreement": "The slab's 3 methods with dispersion agree on the sign, and span 0.52 eV, or 24% of r²SCAN+rVV10's value."}, "held_by": "bonding of its Hf to the face's O, bonding of its Cl to the face's Ru and hydrogen bonding of its Cl to the face's H", "shortest_distances_Å": {"its Cl to the face's Ru": 2.4, "its Hf to the face's O": 2.1}, "height_of_its_Hf_above_the_undisturbed_layer's_highest_heavy_atom_Å": -2.6, "bader_charge_of_the_bound_molecule_e": 0.06, "notes": ["In optB88-vdW the atoms' moments differ much from r²SCAN+rVV10's in the bound precursor and the layer alone.", "In rev-vdW-DF2 the atoms' moments differ much from r²SCAN+rVV10's in the bound precursor and the layer alone."]}, "reactions": [{"sort": "scission of its Hf–Cl bond", "equation": "HfCl₄ → HfCl₃* + Cl*", "outcome": "Its products didn't keep their bonds as DFT relaxed them."}, {"sort": "exchange of its Cl with the face's O–H", "equation": "O–H* + HfCl₄ → O–HfCl₃* + HCl", "outcome": "DFT converged a saddle. On the way in between the inhibitors, the potential found no hump that lay above both its own top of the reaction and a level 1.1 eV under the gas.", "doubts": ["Some of these results are doubtful; see the notes after them."], "values": [{"quantity": "energy of the saddle, from the layer and the gas apart", "eV": {"r²SCAN+rVV10": -1.9, "optB88-vdW": -1.81, "rev-vdW-DF2": -1.53}, "agreement": "The slab's 3 methods with dispersion agree on the sign, and span 0.37 eV, or 19% of r²SCAN+rVV10's value."}, {"quantity": "barrier, from the bound precursor to the saddle", "eV": {"r²SCAN+rVV10": 0.29, "optB88-vdW": 0.14, "rev-vdW-DF2": 0.14}, "agreement": "The slab's 3 methods with dispersion span 0.15 eV, or 52% of r²SCAN+rVV10's value."}, {"quantity": "that top less the same reaction's on the clean face, each from its own reactants apart, in its own cell and at its own best site, which needn't be the same one", "eV": {"r²SCAN+rVV10": -0.55, "optB88-vdW": -0.91, "rev-vdW-DF2": -0.87}, "agreement": "The slab's 3 methods with dispersion agree on the sign, and span 0.36 eV, or 65% of r²SCAN+rVV10's value."}, {"quantity": "reaction energy with its last product in the gas, from the layer and the gas apart", "eV": {"r²SCAN+rVV10": -1.6, "optB88-vdW": -1.6, "rev-vdW-DF2": -1.41}, "agreement": "The slab's 3 methods with dispersion agree on the sign, and span 0.19 eV, or 12% of r²SCAN+rVV10's value."}], "notes": ["In optB88-vdW the atoms' moments differ much from r²SCAN+rVV10's in the reaction's top, the surface without what leaves and the layer alone.", "In rev-vdW-DF2 the atoms' moments differ much from r²SCAN+rVV10's in the reaction's top, the surface without what leaves and the layer alone."], "states": [{"state": "the reaction's top", "energy_eV": -1.9, "lengths_Å": {"H125–Cl170": 1.3, "Hf169–O122": 2.05, "O122–H125": 2.14, "Hf169–Cl170": 4.4}, "height_of_its_Hf_above_the_undisturbed_layer's_highest_heavy_atom_Å": -2.1, "bonded_neighbours_Å": {"O122": "Ru105 2.04, Ru99 2.04, Hf169 2.05", "H125": "Cl170 1.30", "Hf169": "O123 2.03, O122 2.05, Cl172 2.34, Cl173 2.38, Cl171 2.42", "Cl170": "H125 1.30, Ru76 2.68"}, "bader_charges_e": {"O122": -1.12, "H125": 0.36, "Hf169": 2.56, "Cl170": -0.27}, "moments_muB": {"cell": -2.78, "O122": 0.01, "H125": 0.0, "Hf169": 0.0, "Cl170": -0.01}, "work_function_eV": 4.82, "dipole_e_Å": 0.39}, {"state": "the surface without what leaves", "energy_eV": -1.6, "lengths_Å": {"Hf169–O122": 2.05}, "height_of_its_Hf_above_the_undisturbed_layer's_highest_heavy_atom_Å": -2.1, "bonded_neighbours_Å": {"O122": "Ru105 2.02, Ru99 2.03, Hf169 2.05", "Hf169": "O122 2.05, O123 2.05, Cl172 2.35, Cl173 2.39, Cl171 2.40"}, "bader_charges_e": {"O122": -1.09, "Hf169": 2.56}, "moments_muB": {"cell": -3.2, "O122": 0.01, "Hf169": 0.0}, "work_function_eV": 4.9, "dipole_e_Å": 0.32}], "positions_Å": {"the reaction's top": "Ru76 1.77 9.35 12.75; Ru99 5.73 6.00 13.41; Ru105 2.68 6.40 13.27; O122 4.24 6.89 14.49; O123 5.58 4.79 15.08; H125 3.36 8.69 15.24; Hf169 4.38 5.91 16.28; Cl170 3.36 9.93 14.83; Cl171 2.39 7.13 16.94; Cl172 6.01 7.00 17.56; Cl173 3.89 4.03 17.66"}, "notes_on_the_results": {"doubts": ["Its saddle wasn't followed down to the reactants and the products.", "In the learned potential its products didn't keep the equation's bonds while they lay together on the surface, so only their energy apart is given."]}}, {"sort": "an attack at the O that anchors the inhibitor, with a ligand going to the face's Ru", "equation": "[C₅H₇O₂]* + HfCl₄ → Cl* + [C₅H₇O₂]HfCl₃*", "outcome": "Its products didn't keep their bonds as DFT relaxed them."}], "rates": {"celsius": [150, 250, 350], "gas_pressure_Pa": 10, "log10_collisions_with_a_site_per_second": [4.2, 4.1, 4.1], "the_whole_molecule": {"vibrations": "estimated", "entropy_of_adsorption_J_per_mol_K_at_250_C_and_1_bar": -207, "desorption": {"log10_prefactor_per_second_at_250_C": 18.7, "arrhenius_activation_energy_eV_at_250_C": {"r²SCAN+rVV10": 2.1, "rev-vdW-DF2": 1.58, "optB88-vdW": 1.87}, "log10_rate_constant_per_second": {"r²SCAN+rVV10": [-6.3, -1.5, 1.7], "rev-vdW-DF2": [-0.1, 3.5, 5.9], "optB88-vdW": [-3.5, 0.8, 3.6], "spread": [6.2, 5.0, 4.2]}}, "log10_share_of_sites_taken_if_it_did_not_react": {"r²SCAN+rVV10": [0.0, 0.0, 0.0], "rev-vdW-DF2": [0.0, -0.1, -1.9], "optB88-vdW": [0.0, 0.0, -0.1], "spread": [0.0, 0.1, 1.9]}}, "reactions": [{"equation": "O–H* + HfCl₄ → O–HfCl₃* + HCl", "vibrations": "estimated", "over_its_transition_state_from_the_bound_molecule": {"log10_prefactor_per_second_at_250_C": 13.1, "arrhenius_activation_energy_eV_at_250_C": {"r²SCAN+rVV10": 0.28, "rev-vdW-DF2": 0.13, "optB88-vdW": 0.14}, "log10_rate_constant_per_second": {"r²SCAN+rVV10": [9.8, 10.4, 10.9], "rev-vdW-DF2": [11.6, 11.9, 12.1], "optB88-vdW": [11.5, 11.8, 12.0], "spread": [1.8, 1.5, 1.2]}}, "log10_chance_that_a_colliding_molecule_reacts_before_it_leaves": {"r²SCAN+rVV10": [0.0, 0.0, 0.0], "rev-vdW-DF2": [0.0, 0.0, 0.0], "optB88-vdW": [0.0, 0.0, 0.0], "spread": [0.0, 0.0, 0.0]}, "log10_rate_per_site_per_second": {"r²SCAN+rVV10": [4.2, 4.1, 4.1], "rev-vdW-DF2": [4.2, 4.1, 4.1], "optB88-vdW": [4.2, 4.1, 4.1], "spread": [0.0, 0.0, 0.0]}}]}}, "notes_on_the_results": {"doubts": ["This is one patch of 1.6 nm², whose sites differ from each other and from other patches', and it has many forms of much the same energy. Its thickness and oxygen content were set, and not calculated. In r²SCAN+rVV10 some of its Ru have weak moments, which weren't checked against a measurement."]}, "run_times": ["annealing of the layer with the learned potential PET-MAD and D3(BJ), 2 runs (168 to 180 atoms): 740 to 747 s each on 16 vCPUs (AMD EPYC).", "search for the precursor's poses on the layer with the learned potential PET-MAD and D3(BJ), 2 runs (173 to 185 atoms): 713 to 752 s each on 16 vCPUs (Intel Xeon).", "search for the precursor's reaction in the layer with the learned potential PET-MAD and D3(BJ), 6 runs (173 to 185 atoms): 2,231 to 4,042 s each on 16 vCPUs (AMD EPYC, Intel Xeon).", "r²SCAN+rVV10 relaxation of a molecule in the DFT code, with the learned potential PET-MAD choosing the steps, 2 runs (2 to 5 atoms): 15 to 19 s each on 8 vCPUs (AMD EPYC).", "r²SCAN+rVV10 single point of a molecule in the DFT code, with a search for lower electronic states, 2 runs (2 to 5 atoms): 16 to 35 s each on 8 vCPUs (AMD EPYC).", "a run of the DFT code that needed more memory, 12 runs (171 to 185 atoms): 1,747 to 6,029 s each on 16 vCPUs (AMD EPYC, Intel Xeon).", "r²SCAN+rVV10 relaxation, with the learned potential PET-MAD choosing the steps, 9 runs (171 to 185 atoms): 788 to 4,173 s each on 32 vCPUs (AMD EPYC, Intel Xeon).", "anneals by molecular dynamics, and relaxations with a learned potential, and not DFT, 6 runs (173 to 185 atoms): 138 to 164 s each on one shared H100.", "r²SCAN+rVV10 single point, with a search for lower electronic states, 10 runs (168 to 185 atoms): 831 to 4,775 s each on 16 vCPUs (AMD EPYC, Intel Xeon).", "r²SCAN+rVV10 relaxation, with the learned potential PET-MAD choosing the steps, 3 runs (168 to 183 atoms): 868 to 1,504 s each on 16 vCPUs (AMD EPYC).", "r²SCAN+rVV10 search for a saddle in the DFT code, with the learned potential PET-MAD choosing the steps (185 atoms): 1,925 s on 16 vCPUs (AMD EPYC).", "r²SCAN+rVV10 held relaxation, with the learned potential PET-MAD choosing the steps, 2 runs (185 atoms): 1,178 to 1,283 s each on 32 vCPUs (AMD EPYC).", "rev-vdW-DF2 single point, with a search for lower electronic states, 10 runs (168 to 185 atoms): 532 to 1,691 s each on 16 vCPUs (AMD EPYC, Intel Xeon).", "optB88-vdW single point, with a search for lower electronic states, 10 runs (168 to 185 atoms): 563 to 2,421 s each on 16 vCPUs (AMD EPYC, Intel Xeon).", "rev-vdW-DF2 single point of a molecule in the DFT code, with a search for lower electronic states, 2 runs (2 to 5 atoms): 15 to 25 s each on 8 vCPUs (AMD EPYC).", "optB88-vdW single point of a molecule in the DFT code, with a search for lower electronic states, 2 runs (2 to 5 atoms): 11 to 25 s each on 8 vCPUs (AMD EPYC).", "r²SCAN+rVV10 search for a saddle in the DFT code, with the learned potential PET-MAD choosing the steps (173 atoms): 7,251 s on 32 vCPUs (Intel Xeon)."]}